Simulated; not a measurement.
{"formula": "Y4Sb2AsTe", "space_group": "P2/m", "property": "electric field gradients and quadrupole couplings", "method": {"name": "r²SCAN+rVV10", "program": "dft", "known_error": "In our tests on 74 crystals, 83 quadrupole couplings of various elements lay typically 10% from the measured ones, and within 25% four times in five, though small ones can be far off."}, "notes": ["The gradients are for atoms at rest. Vzz is the tensor's principal value of largest size. A coupling is the size of eQVzz/h, for the isotope's tabulated quadrupole moment Q (Stone, IAEA, INDC(NDS)-0833, 2021). A site's number counts its element's sites in the structure's order.", "Spin–orbit coupling is left out, which can move the gradients at and beside Sb and Te. In our tests it moved some heavy elements' by next to nothing, and Bi's in Bi₂Se₃ by over half."], "values": {"sites": {"Y1": {"Vzz_1e21_V_per_m2": 1.49, "asymmetry": 0.03}, "Y2": {"Vzz_1e21_V_per_m2": -1.38, "asymmetry": 0.24}, "Sb1": {"Vzz_1e21_V_per_m2": 1.41, "asymmetry": 0.32, "isotope": "121Sb", "quadrupole_coupling_size_MHz": 18.5, "highest_NQR_line_MHz": 5.45}, "Sb2": {"Vzz_1e21_V_per_m2": 2.08, "asymmetry": 0.15, "isotope": "121Sb", "quadrupole_coupling_size_MHz": 27.3, "highest_NQR_line_MHz": 8.17}, "As": {"Vzz_1e21_V_per_m2": -1.18, "asymmetry": 0.48, "Vzz_axis": "at 62° to its shortest bond (to Y)", "isotope": "75As", "quadrupole_coupling_size_MHz": 8.88, "highest_NQR_line_MHz": 4.6}, "Te": {"Vzz_1e21_V_per_m2": -2.94, "asymmetry": 0.04}}}, "structure": {"cell": {"a": 7.435, "b": 4.291, "c": 7.464, "beta": 109.42}, "sites": [["Y", "2m", 0.2591, 0, 0.7646], ["Y", "2n", 0.2507, 0.5, 0.237], ["Sb", "1a", 0, 0, 0], ["Sb", "1f", 0, 0.5, 0.5], ["As", "1e", 0.5, 0.5, 0], ["Te", "1g", 0.5, 0, 0.5]], "relaxed_in": "r²SCAN+rVV10", "starting_structure": "a calculated one from the Alexandria database"}, "ground_state": {"method": "r²SCAN+rVV10", "program": "dft", "energy_above_hull_meV_per_atom": 35, "magnetic_order": "none"}, "notes_on_the_results": {"notes": ["By Löwdin's projections, As's p orbital along the axis of Vzz holds 1.37 electrons, and the two across it 1.37 each on average. These counts move charge from anions to cations, so they compare only between sites with like neighbours, and to about 0.03 electron. In our tests an imbalance of under 0.2 electron followed the gradient poorly.", "At Y1, Y2, Sb1, Sb2 and Te, a coarser mesh of k-points may change the gradient by up to a quarter, or by 0.04 × 10²¹ V/m² where it is small."]}, "run_times": {"this_property": ["r²SCAN+rVV10 single point with electric field gradients, 2 runs (8 atoms): 22 s (864 k-points) and 43 s (1,760 k-points) on 16 vCPUs (AMD EPYC).", "r²SCAN+rVV10 single point (8 atoms, 384 k-points): 15 s on 16 vCPUs (AMD EPYC).", "Together these used 21 vCPU-minutes."]}}